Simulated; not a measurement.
{"formula": "K2Te3", "space_group": "Pnma", "property": "self-trapping of a carrier as a small polaron", "of": {"carrier": "hole"}, "method": {"name": "r²SCAN+rVV10 supercell at one k-point, searched from several distortions in PBEsol, with the carrier's self-interaction avoided by taking its energy from an orbital of the distorted, neutral cell and its forces from a run with a twentieth of it", "program": "VASP 6.6.1, with our DFT code for the permittivities", "known_error": "In 34 cases in oxides and halides, of which only three were free holes, it agreed with measurement on whether a carrier traps itself."}, "notes": ["A starting distortion around a single atom was calculated for Te, and for no other element.", "The values leave out spin–orbit coupling.", "The remaining notes are on the crystal's structure and ground state.", "Without spin–orbit coupling, a narrow gap in r²SCAN+rVV10 of a compound of Sb, Te, Hg or Tl can be too wide as well as too narrow."], "caution": "The crystal's structure or ground state is in some doubt; see the notes after the results.", "structure": {"cell": {"a": 15.983, "b": 10.077, "c": 4.569}, "sites": [["K", "8d", 0.1232, 0.0296, 0.2199], ["Te", "4c", 0.0169, 0.25, 0.696], ["Te", "4c", 0.2392, 0.25, 0.7915], ["Te", "4c", 0.3767, 0.25, 0.1882]], "relaxed_in": "r²SCAN+rVV10", "starting_structure": "a measured one from the Crystallography Open Database"}, "values": {"trapping_energy_eV": 0.0}, "ground_state": {"method": "r²SCAN+rVV10", "program": "our DFT code", "energy_above_hull_meV_per_atom": 0, "magnetic_order": "none"}, "notes_on_the_results": {"notes": ["The supercell has 60 atoms, and its images lie 10.1 Å apart. In that cell, at one mean-value k-point, away from Γ, VASP relaxed six starting distortions with PBEsol, in which none bound the hole, and then the likeliest of them with r²SCAN+rVV10. In r²SCAN+rVV10, at that k-point, the undistorted cell's highest filled orbital is 95% on Te, counting only what lies within spheres about the atoms.", "No self-trapped hole was found. From the likeliest starting structure it spread too far to count as localised in both functionals, even when the forces that it exerts on the atoms were artificially increased. So the trapping energy is given as 0. A large polaron, wider than the cell, isn't ruled out.", "The remaining notes are on the crystal's structure and ground state.", "Learned potentials relaxed some other structures of this formula and put them higher, and DFT didn't calculate them, so one may still be lower."]}, "run_times": {"this_property": ["Our DFT code, r²SCAN single point, 2 runs (20 atoms): 26 s (60 k-points) and 32 s (16 k-points) on 4 vCPUs.", "Our DFT code, r²SCAN single point with band energies, 2 runs (20 atoms, 36 k-points): 34 s (bands at 26 k-points) and 93 s (bands at 73 k-points) on 4 vCPUs (Intel Xeon 6975P-C).", "Our DFT code, r²SCAN DFPT Γ-point phonons, permittivity and Born charges with their ground state (20 atoms, 36 k-points, 312-point k-mesh for the density and further k-points of its own for the field's response): 23 s on one H100 GPU.", "pydefect, finite-size charge corrections, 2 runs: 3 to 4 s each on 4 vCPUs (Intel Xeon)."]}}